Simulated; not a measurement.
{"property": "core-level binding energies and their shifts (XPS)", "surface": "Si₀.₅Ge₀.₅(100)-(2×1), with one Cl on each dimer atom", "species": "AlMe2Cl (chlorodimethylaluminium), after a reaction on the surface. It is split into CH3AlCl2 (with Cl from the slab, bonded to the surface's Cl) and CH3 (bonded to the surface's Si). Within the adsorbate 1 Al–C bond opened. Within the slab 1 Si–Cl bond opened.", "structure_from": "r²SCAN+rVV10 in our DFT code relaxed it, after a search with a learned potential. That search was for the whole adsorbate and met this product on the way, so other products may lie lower, and the barrier to it wasn't calculated. In that functional it lies at -1.50 eV from the clean slab and the free adsorbate.", "series": ["Core levels of the products of the adsorption of the methylaluminium chlorides on Si₀.₅Ge₀.₅(100)-(2×1), with one Cl on each dimer atom, changing the number of Cl", "Core levels of the products of the adsorption of compounds of Al on Si₀.₅Ge₀.₅(100)-(2×1), with one Cl on each dimer atom, changing the ligands", "Core levels of the products of the adsorption of AlMe2Cl on the Cl-ended (100) faces of Si and Ge, changing the share of Ge", "Core levels of the products of the adsorption of AlMe2Cl on Si₀.₅Ge₀.₅(100), changing how the surface is ended"], "slab": "The slab was cut from the bulk crystal, with 7 atomic layers and an H-capped back. The lowest 2 layers and their H are held. Here its cell has 28 Si, 28 Ge, 22 H, 9 Cl, Al and 2 C in all, on 1.22 nm², which makes 0.82 of the added species per nm². The alloy is one random arrangement, with each layer half Ge and every dimer Si–Ge, whereas Ge gathers at a real face.", "definition": "A binding energy is the energy that takes one electron out of that atom's core shell, with the other electrons relaxed and the nuclei held, as in the main line of an X-ray photoelectron spectrum (XPS). It counts from the clean face's vacuum level, with the substrate's own lines held where they are on the clean face, as spectra are aligned in practice. A measured spectrum counts from the sample's Fermi level, and so lies several eV lower, so it's the distances between the lines here, the substrate's included, that compare with one. A shift is this line less the other, so that a positive one is a higher binding energy. Its initial-state part is the change in the depth of the shell's Kohn–Sham level without a hole, and its final-state part is the rest, which is negative where the hole is better screened. Satellites, multiplets and vibrations are left out.", "method": "Plane-wave PAW DFT in VASP 6.6.1, in r²SCAN, HSE06 and PBEsol, all on that one structure, with a cutoff of 450 eV, real-space projectors, Gaussian smearing of 0.05 eV, a shifted 2×2 mesh, and the Coulomb kernel cut off across the vacuum. The PAW files are Si_GW, Ge_d, H, Cl_GW, Al_GW and C. Each energy is the difference of two self-consistent total energies, with and without the hole (ΔSCF). The hole is spherical and has no spin, and the rest of the core is frozen. The runs have no spin. The electron leaves the slab. Our own classical correction turns the thin slab, with a hole in every cell, into a thick solid with one hole. It treats the hole as a charge in a layered dielectric (after Komsa and Pasquarello, Phys. Rev. Lett. 110, 095505, 2013), whose permittivity is the slab's own answer to a field in r²SCAN. With a hole the bands' fillings are held, with few or no empty bands, so VASP's warnings of too few bands and of their order are expected. The energy is minimised until a step gains under 3 meV, or for at most 16 steps (twice, if those still gain over 30), in PBEsol from the ground state's orbitals, and then in each other functional from the last one's. That aims at the state which grows out of the ground state, though where the hole pulls an empty level down, electrons can drift into it. Ge's 3d shell is in the valence, so a hole in its 3p shell stands in for one in 3d. HSE06 took one point of that mesh, plus r²SCAN's change from there to the whole mesh. Charges are Bader's, from critic2, and count the hole's own. They're only a rough guide to a shift, since a hole makes its atom's basin swell, and the border between two atoms of one element moves easily. So a species' gain of Bader electrons overstates what the hole draws from the slab, most of all where its atom is bonded to the surface. A bond here is a distance within about 0.4 Å of the sum of two covalent radii. For H that is 0.3 Å, so a line's fragment may be named without an H that bridges to the surface.", "scale": "The calculation gives only differences, so each functional is made to match one measured line of each element, which no shift depends on: Al 2p3/2 at 72.7 eV from the Fermi level in aluminium (as given by Preobrajenski et al., 2021), with HSE06 made to match r²SCAN on AlCl3 gas instead; C 1s at 290.84 eV in CH4 gas (as given by Wang and Chong, 2025); Cl 2p3/2 at 207.39 eV in HCl gas (as given by Beach, 1985); Si 2p3/2 at 107.1 eV in SiH4 gas (our estimate from the 107.3 eV that Ozaki et al., 2016 give for Si 2p, which we take for the doublet's centre); Ge 3d5/2 at 36.85 eV in GeH4 gas (our estimate from the unresolved doublet's 36.9 eV in Perry and Jolly, 1973, on a later calibration). ", "known_errors": "Our lab check was on bare and ended faces of Si, Ge, diamond and SiC, small organic molecules on Si and Ge, and bare III–V faces. r²SCAN missed 31 measured shifts between two lines of one element in one sample by 0.12 eV on average, or 25% of their mean size (HSE06 by 0.12 eV and PBEsol by 0.14 eV), and by 0.6 at most, and had the right sign in 24 of the 25 of 0.2 eV or more. It missed 6 distances between lines of unlike elements by 0.17 eV on average, or 0.06% (HSE06 by 0.16 eV and PBEsol by 0.24 eV), and by 0.3 at most. In a change of those from one species or surface to another it missed by 0.23 eV, or 25% of the changes' mean size. That met our own marks. It had no case like this one, with such a species on this sort of substrate, so these values' errors may be larger. The scale of Al is set in a metallic crystal, and carries over to other materials less well. On such scales r²SCAN's binding energies of gases were off from measurements by -0.1 to +0.1 eV for Sn, -1.2 to -0.3 eV for Ti, -1.1 to -0.3 eV for Cr, +0.3 to +0.4 eV for Fe and +0.2 to +0.9 eV for Co (at most 0.3%), and no other element was tested. A distance between such a line and another element's has that error too, and shifts between like compounds should be surer. On the molecules by which we chose the PAW files, r²SCAN's shifts differed on average from those of all-electron PySCF, whose whole core relaxes, by 0.15 eV for Al (6%; 6 molecules; 0.09 eV in the final-state part alone), 0.05 eV for C (1%; 10 molecules; 0.03 eV in the final-state part alone), 0.09 eV for Cl (3%; 7 molecules; 0.03 eV in the final-state part alone), 0.18 eV for Si (7%; 6 molecules; 0.11 eV in the final-state part alone) and 0.04 eV for Ge (1%; 5 molecules; 0.10 eV in the final-state part alone). In tests on a few insulators and semiconductors, a line moved by 0.03 eV on average and 0.16 at most with the holes twice as far apart, at the same coverage (21 holes, in PBEsol); by 0.03 eV on average and 0.10 at most with a thicker slab (9 holes, in PBEsol); by 0.01 eV on average and 0.08 at most with a finer k-mesh (15 holes, in PBEsol); by 0.03 eV on average and 0.13 at most with a cutoff of 600 eV and exact projectors (9 holes, in r²SCAN). Between our thin slabs of one compound, the distance of the substrate's own lines from each other varies by up to about 0.4 eV (0.7 in SrTiO₃). No shift of a surface species from a free molecule was checked against measurements, and such a one also has the error of the face's vacuum level. The lines are for this coverage, and include the field of the species in the other cells. In three PBEsol tests outside metals, a quarter of the coverage moved a line by 0.14 to 0.37 eV, or 14 to 27% of the species' change to the vacuum level. A line also depends on its structure: bonds 0.02 Å shorter moved one molecule's Hf 4f by 0.22 eV.", "substrate": {"about": "Its own lines are of a hole on one atom near the clean slab's middle, which is only 6 Å under its outermost atoms, moved by their initial-state shifts to the mean of that element's atoms there.", "binding_energy_eV": {"Si 2p3/2": {"r²SCAN": 105.31, "HSE06": 105.43, "PBEsol": 105.36}, "Ge 3d5/2": {"r²SCAN": 34.98, "HSE06": 35.11, "PBEsol": 34.96}}, "standard_deviation_of_those_atoms'_levels_in_r²SCAN_eV": {"Si": 0.14, "Ge": 0.1}, "electronic_permittivity_in_the_slab's_middle_in_r²SCAN": 12.6, "change_of_the_vacuum_level_from_the_clean_face's_in_r²SCAN_eV": 0.08}, "lines": [{"line": "Al 2p3/2", "atom": "Al1", "which_is": "Al in CH3AlCl, bonded to C and Cl, and to 2 Cl of the surface", "atoms_like_it_with_itself": 1, "bond_lengths_ang": {"C": [1.93], "Cl": [2.12], "surface Cl": [2.17, 2.37]}, "height_over_the_clean_face's_outermost_heavy_atom_ang": 1.3, "binding_energy_eV": {"r²SCAN": 79.74, "HSE06": 79.73, "PBEsol": 79.5}, "shifts": [{"from": "free AlMe2Cl's Al bonded to 2 C and Cl", "eV": {"r²SCAN": -0.71, "HSE06": -0.71, "PBEsol": -0.86}, "initial-state_part_in_r²SCAN_eV": 0.98, "final-state_part_in_r²SCAN_eV": -1.69}], "in_r²SCAN": {"bader_charge_without_and_with_the_hole_e": [2.33, 2.41], "species'_gain_of_bader_electrons_with_the_hole": 0.41, "correction_for_the_hole's_images_already_included_eV": 3.05}}, {"line": "C 1s", "atom": "C2", "which_is": "C in CH3, bonded to 3 H, and to Si of the surface", "atoms_like_it_with_itself": 1, "bond_lengths_ang": {"H": [1.09, 1.09, 1.09], "surface Si": [1.86]}, "height_over_the_clean_face's_outermost_heavy_atom_ang": -0.1, "binding_energy_eV": {"r²SCAN": 288.99, "HSE06": 289.02, "PBEsol": 288.97}, "shifts": [{"from": "free AlMe2Cl's C bonded to 3 H and Al", "eV": {"r²SCAN": -0.92, "HSE06": -0.92, "PBEsol": -1.03}, "initial-state_part_in_r²SCAN_eV": 1.18, "final-state_part_in_r²SCAN_eV": -2.1}], "in_r²SCAN": {"bader_charge_without_and_with_the_hole_e": [-0.8, -1.45], "species'_gain_of_bader_electrons_with_the_hole": 0.31, "correction_for_the_hole's_images_already_included_eV": 2.69}}, {"line": "Cl 2p3/2", "atom": "Cl3", "which_is": "Cl in CH3AlCl, bonded to Al", "atoms_like_it_with_itself": 1, "bond_lengths_ang": {"Al": [2.12]}, "height_over_the_clean_face's_outermost_heavy_atom_ang": 2.4, "binding_energy_eV": {"r²SCAN": 204.22, "HSE06": 204.22, "PBEsol": 204.21}, "shifts": [{"from": "free AlMe2Cl's Cl bonded to Al", "eV": {"r²SCAN": -1.13, "HSE06": -1.11, "PBEsol": -1.16}, "initial-state_part_in_r²SCAN_eV": 0.21, "final-state_part_in_r²SCAN_eV": -1.34}], "in_r²SCAN": {"bader_charge_without_and_with_the_hole_e": [-0.81, 0.02], "species'_gain_of_bader_electrons_with_the_hole": 0.17, "correction_for_the_hole's_images_already_included_eV": 3.23}}, {"line": "C 1s", "atom": "C4", "which_is": "C in CH3AlCl, bonded to 3 H and Al", "atoms_like_it_with_itself": 1, "bond_lengths_ang": {"H": [1.09, 1.09, 1.09], "Al": [1.93]}, "height_over_the_clean_face's_outermost_heavy_atom_ang": 2.3, "binding_energy_eV": {"r²SCAN": 288.65, "HSE06": 288.7, "PBEsol": 288.71}, "shifts": [{"from": "free AlMe2Cl's C bonded to 3 H and Al", "eV": {"r²SCAN": -1.26, "HSE06": -1.24, "PBEsol": -1.29}, "initial-state_part_in_r²SCAN_eV": 0.08, "final-state_part_in_r²SCAN_eV": -1.34}], "in_r²SCAN": {"bader_charge_without_and_with_the_hole_e": [-0.71, -1.37], "species'_gain_of_bader_electrons_with_the_hole": 0.13, "correction_for_the_hole's_images_already_included_eV": 3.23}}, {"line": "Si 2p3/2", "atom": "Si5", "which_is": "surface Si bonded to Si and 2 Ge, and to C of the species", "atoms_like_it_with_itself": 1, "bond_lengths_ang": {"Si": [2.37], "Ge": [2.41, 2.45], "species C": [1.86]}, "height_over_the_clean_face's_outermost_heavy_atom_ang": -2.0, "binding_energy_eV": {"r²SCAN": 105.33, "HSE06": 105.44, "PBEsol": 105.36}, "shifts": [{"from": "the substrate's own line", "eV": {"r²SCAN": 0.02, "HSE06": 0.01, "PBEsol": 0.0}, "initial-state_part_in_r²SCAN_eV": -0.19, "final-state_part_in_r²SCAN_eV": 0.21}], "in_r²SCAN": {"bader_charge_without_and_with_the_hole_e": [1.1, -0.2], "correction_for_the_hole's_images_already_included_eV": 2.49}}, {"line": "Cl 2p3/2", "atom": "Cl6", "which_is": "surface Cl bonded to Al of the species", "atoms_like_it_with_itself": 1, "bond_lengths_ang": {"species Al": [2.17]}, "height_over_the_clean_face's_outermost_heavy_atom_ang": -0.4, "binding_energy_eV": {"r²SCAN": 204.14, "HSE06": 204.14, "PBEsol": 204.09}, "in_r²SCAN": {"bader_charge_without_and_with_the_hole_e": [-0.82, -0.05], "correction_for_the_hole's_images_already_included_eV": 2.79}}, {"line": "Cl 2p3/2", "atom": "Cl7", "which_is": "surface Cl bonded to Ge, and to Al of the species", "atoms_like_it_with_itself": 1, "bond_lengths_ang": {"Ge": [2.29], "species Al": [2.37]}, "height_over_the_clean_face's_outermost_heavy_atom_ang": 0.1, "binding_energy_eV": {"r²SCAN": 205.07, "HSE06": 205.09, "PBEsol": 204.96}, "in_r²SCAN": {"bader_charge_without_and_with_the_hole_e": [-0.63, -0.01], "correction_for_the_hole's_images_already_included_eV": 2.73}}], "agreement_of_the_functionals": {"shifts_whose_sign_they_agree_on": 4, "shifts_whose_sign_they_disagree_on": 0, "other_shifts_within_0.1_eV_of_zero_in_one_or_more": 1, "their_mean_span": "0.08 eV, or 9% of the shifts' mean size"}, "clean_face's_top_atoms'_binding_energies_in_r²SCAN_eV": ["Cl bonded to Ge, 0.1 Å deep: 204.16", "Si bonded to Cl and 3 Ge, 2.0 Å deep: 106.12", "Cl bonded to Si, 0.1 Å deep: 204.76", "Si bonded to Cl, Si and 2 Ge, 2.1 Å deep: 106.08", "Si bonded to Cl, 2 Si and Ge, 2.1 Å deep: 106.07"], "structure": {"about": "In Å, with z along the outward normal. The atoms with lines are numbered, and the rest of the species and the slab's nearest atoms follow.", "cell_ang": [[11.067, 0.0, 0.0], [0.0, 11.067, 0.0], [0.0, 0.0, 25.0]], "atoms": ["Al1 0.00 0.00 0.00", "C2 3.46 -1.62 -1.44", "Cl3 1.79 0.12 1.12", "C4 -1.66 0.17 0.96", "Si5 3.51 -2.03 -3.26", "Cl6 0.21 -1.32 -1.71", "Cl7 0.16 2.01 -1.24", "H -1.51 0.87 1.79", "H -1.99 -0.78 1.40", "H -2.48 0.55 0.35", "H 2.99 -0.66 -1.25", "H 4.49 -1.59 -1.07", "H 2.92 -2.40 -0.89", "Ge -0.42 1.87 -3.45", "Si 4.34 -0.30 -4.64", "Ge 1.65 -2.99 -4.44", "Ge 5.16 -3.83 -3.42", "Cl -3.14 -1.70 -1.39", "Cl 5.63 1.25 -1.41", "Cl 5.67 -4.45 -1.40", "Ge -1.33 -0.18 -4.44", "Cl 3.04 3.89 -1.51", "Cl 0.14 -4.76 -1.26", "Cl -2.75 4.05 -1.55", "Si -2.20 3.57 -3.46"]}, "run_times": ["the ground state of a slab in VASP, in PBEsol and then r²SCAN, with its answer to a field (90 atoms): 849 s on 16 vCPUs (Intel Xeon).", "the ground state of a slab in VASP, in PBEsol and then r²SCAN and then HSE06 (90 atoms): 1,621 s on 16 vCPUs (AMD EPYC).", "a core hole of a slab in VASP, in PBEsol and then r²SCAN, 7 runs (90 atoms): 395 to 786 s each on 16 vCPUs (AMD EPYC).", "a core hole of a slab in VASP, in PBEsol and then r²SCAN and then HSE06, 7 runs (90 atoms): 819 to 1,931 s each on 16 vCPUs (AMD EPYC, Intel Xeon)."]}